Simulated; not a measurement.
{"formula": "GeS2", "space_group": "I4_1/acd", "property": "point defect", "of": {"defect": "Cr on Ge's site"}, "method": {"name": "r²SCAN+rVV10 supercell at one k-point, searched from several starting structures in PBEsol, corrected for its size, and set against HSE06's band edges", "program": "VASP 6.6.1, with our DFT code for the band edges and the permittivity, our DFT code for the search for higher spins, and pydefect 0.10.1 for the correction", "known_error": "Twenty-nine levels of Ti to Cu, nearly all in tetrahedral semiconductors, were 0.2 eV from measured ones on average, but both in gaps of over 3.5 eV were 0.8 too high; formation energies were 0.5 eV off for Schottky and Frenkel pairs, nearly all in halides, and a like calculation of neutral oxygen vacancies was 0.8 eV off."}, "notes": ["Charges from +2 to −2 were calculated, in a supercell of 48 atoms whose images lie 11.0 Å apart. There, at one mean-value k-point, away from Γ, VASP relaxed 27 defect structures with PBEsol, and then, with r²SCAN+rVV10, the best at each charge that the defect held. A relaxation stops, often at its first step in the second functional, once it is predicted to gain under 4 meV more in the first or 8 meV in the second, and that gain is counted. One that runs out of steps may have up to 50 meV left. The size correction (after Kumagai and Oba) uses a static permittivity of 6.4 to 6.8 by axis.", "The remaining notes are on the crystal's structure and ground state.", "The gap in r²SCAN+rVV10 is typically 20 to 30% too narrow, by our tests."], "caution": "Some of these results are doubtful; see the notes after them.", "structure": {"origin_choice": 2, "cell": {"a": 11.046, "c": 18.837}, "sites": [["Ge", "32g", 0.0943, 0.1247, 0.3109], ["S", "16d", 0, 0.25, 0.0137], ["S", "16e", 0.2125, 0, 0.25], ["S", "32g", 0.0307, 0.0136, 0.8759]], "relaxed_in": "r²SCAN+rVV10", "starting_structure": "a calculated one from the Materials Project"}, "values": {"host_band_gap_eV": 3.36, "stable_charges": [1, 0, -1, -2], "further_charges_may_be_stable": true, "transition_levels": [{"charges": "+1/0", "above_valence_band_eV": 0.58, "below_conduction_band_eV": 2.77}, {"charges": "0/-1", "above_valence_band_eV": 2.04, "below_conduction_band_eV": 1.32}, {"charges": "-1/-2", "above_valence_band_eV": 3.32, "below_conduction_band_eV": 0.04}], "formation_energy_with_fermi_level_at_valence_band_top_eV": {"+1": 0.84, "0": 1.42, "-1": 3.46, "-2": 6.78}, "formation_energy_with_fermi_level_in_mid_gap_eV": 1.42, "growth_for_these_energies": {"favours_the_defect": "most", "chemical_potentials_from_elements_at_0_K_eV": {"Cr": -2.65, "Ge": -1.19}, "in_equilibrium_with": ["elemental S", "solid Cr₂S₃ from the Materials Project"]}, "unpaired_electrons": {"+1": 1, "0": 2, "-1": 3, "-2": 4}, "capture_of_a_carrier": {"charge_before": -1, "captures": "hole", "zero_phonon_line_eV": 2.04, "relaxation_energy_eV": null, "mean_phonon_energy_meV": null, "huang_rhys_factor": null, "classical_barrier_to_nonradiative_capture_eV": null, "emission_peak_if_radiative_eV": null, "emission_width_at_300_K_eV": null}}, "ground_state": {"method": "r²SCAN+rVV10", "program": "our DFT code", "energy_above_hull_meV_per_atom": 0, "magnetic_order": "none"}, "notes_on_the_results": {"notes": ["Aligned by the mean electrostatic potential, HSE06's valence-band top lies 0.47 eV below r²SCAN+rVV10's, and its conduction-band bottom 0.31 eV above r²SCAN+rVV10's, whose gap is 2.58 eV with the supercell's settings. Unless it is said below, a deep level stays put while those edges move, so its depth changes by that edge's shift.", "At a charge of +1, with one unpaired electron and 73% of the atoms' spin on one Cr, it has 4 S at 2.13 Å, where Ge had 4 S at 2.22 Å. At a charge of 0, with two unpaired electrons and 88% of the atoms' spin on one Cr, it has 4 S at 2.17 to 2.19 Å, where Ge had 4 S at 2.22 Å. At a charge of −1, with three unpaired electrons and 89% of the atoms' spin on one Cr, it has 4 S at 2.25 to 2.31 Å, where Ge had 4 S at 2.22 Å. At a charge of −2, with four unpaired electrons and 90% of the atoms' spin on one Cr, it has 4 S at 2.30 to 2.34 Å, where Ge had 4 S at 2.22 Å.", "Where a closed shell's last filled and first empty orbitals lay close in energy and were at least partly localised, our DFT code relaxed it in r²SCAN+rVV10 both without spin and as a triplet. For the charge of +2, where they lay 0.36 eV apart, the triplet puts a hole into the valence band, and so isn't counted as a state of the defect; its total energy is 0.03 eV higher than the closed shell's. With the true, wider gap the defect might hold such a triplet, so the spin at +2 is unsure in r²SCAN+rVV10. No state with opposed spins and no net moment was sought.", "At a charge of −1 the defect can capture a hole from the valence-band top, which frees 2.04 eV. The energy that the atoms then give to phonons is too sensitive to the small forces that were left on the initial structure, so it isn't given, and nor is what follows from it. Any error in HSE06's gap passes into these energies. Transitions within Cr's own d or f shells weren't calculated.", "Where Cr has a partly filled d or f shell, its levels are less sure, since r²SCAN misplaces such a shell. That near the conduction-band bottom, and at so high a charge, (−1/−2) may not lie in the gap at all, given the error of the correction for the cell's size.", "This method gives each carrier all of its band edge's move from r²SCAN to HSE06, or none of it, though a carrier may really take a part. Carriers that several atoms near the defect share are given none, which may leave the calculated state too low at a charge of +2 and +1. So the energy at a charge of +2 turns on that, and isn't settled.", "These numbers aren't settled, and are only for information. With the Fermi level at the valence-band top, the formation energy came out at 1.17 eV at a charge of +2.", "The level (−1/−2) lies inside r²SCAN's own conduction band, and would leave the gap if it moved with that edge to HSE06's. Only the nearest neighbours are listed, so longer bonds may be left out. HSE06 often makes so wide a gap too narrow, by a few tenths of an eV or, in the widest, by over 2 eV, so levels may lie further from one edge or both than is given, and one just inside the true gap may be missed. The edges' error also passes into the formation energies of charged states, and of those with a shallow or localised carrier.", "Another form of this crystal is 2 meV per atom lower, so this one may be unstable to a distortion that this supercell can't hold."]}, "run_times": {"this_property": ["Our DFT code, r²SCAN single point (48 atoms, 2×2×2 k-mesh): 22 s on 4 vCPUs (AMD EPYC).", "Our DFT code, r²SCAN single point (48 atoms, 32 k-points): 20 s on 16 vCPUs (AMD EPYC).", "Our DFT code, r²SCAN single point with band energies, 4 runs (48 atoms): from 15 s (16 k-points, bands at 4 k-points) to 40 s (2×2×2 k-mesh, bands at 31 k-points) on 16 vCPUs (AMD EPYC), summing to 99 s.", "Our DFT code, HSE06 single point with band energies (48 atoms, 9 k-points, bands at 2 k-points): 3.8 min on 32 vCPUs (AMD EPYC).", "Our DFT code, r²SCAN DFPT Γ-point phonons, permittivity and Born charges with their ground state (48 atoms, 16 k-points, further k-points of its own for the field's response): 4.5 min on 16 vCPUs (AMD EPYC).", "pydefect, finite-size charge corrections, 26 runs: 2 to 4 s each on 4 vCPUs, summing to 73 s.", "Our DFT code, r²SCAN+rVV10 relaxation of a supercell's atoms, to compare its spins, 2 runs (48 atoms, 1 k-point): 1.9 min (3 steps) and 8.6 min (spin-polarised, 6 steps) on 4 vCPUs (Intel Xeon).", "Its runs, timed or not, include those on the perfect crystal, and any on an element, but not those behind its hull of competing phases."]}}